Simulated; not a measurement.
{"material": "amorphous Si₂₅Te₅₀Se₂₅", "nominal_atomic_percent": {"Se": 25.0, "Si": 25.0, "Te": 50.0}, "how_its_cells_were_made": "A learned potential (a NEP) cooled 6 melts of about 100 atoms (starting temperature 1200 K) at 0.7 K/ps, under 0.3 GPa, and another, PET-MAD, annealed them. VASP, in r²SCAN+rVV10 without spin, then relaxed each glass's atoms and volume at 0 K. The melts were cooled under a load, which was chosen to bring six trial glasses near their measured densities. So fast a quench leaves more disorder than a real glass has, and the composition may really crystallise or unmix.", "cell": "Number 4 of 6. One cell's values scatter about the glass's.", "atoms_in_the_cell": {"Se": 25, "Si": 25, "Te": 50}, "structure": {"method": "A learned potential's quench, last relaxed in r²SCAN+rVV10 by our DFT code.", "cubic_cell_side_angstrom": 15.139, "positions_angstrom": {"Se": [[11.37, 1.95, 3.34], [14.75, 14.28, 4.49], [8.43, 2.3, 10.84], [3.75, 7.28, 1.23], [5.11, 13.53, 13.98], [12.99, 8.8, 11.94], [11.16, 13.44, 2.79], [11.49, 3.54, 9.02], [13.77, 12.14, 11.3], [11.59, 15.13, 10.56], [12.79, 1.03, 7.09], [1.57, 9.55, 11.99], [0.68, 8.47, 0.01], [0.02, 11.84, 1.79], [9.19, 15.01, 8.02], [12.96, 4.98, 1.81], [6.82, 8.86, 8.67], [10.08, 10.09, 2.91], [3.22, 7.93, 8.67], [7.39, 8.09, 1.09], [0.11, 9.8, 8.85], [4.0, 10.28, 14.69], [4.82, 0.95, 11.13], [7.95, 12.53, 0.83], [3.8, 11.26, 9.58]], "Si": [[6.91, 1.09, 12.08], [10.88, 5.98, 1.99], [1.8, 10.86, 2.73], [9.02, 11.02, 14.6], [9.21, 12.22, 2.73], [1.48, 0.36, 5.05], [12.05, 5.49, 7.95], [9.36, 9.25, 0.92], [3.46, 12.45, 0.01], [2.61, 9.3, 1.05], [4.71, 9.63, 8.25], [10.23, 0.31, 2.24], [13.51, 3.91, 10.11], [14.02, 14.27, 6.63], [14.69, 10.05, 11.05], [7.35, 7.92, 13.93], [7.19, 2.4, 4.25], [7.21, 9.4, 6.46], [9.33, 0.25, 10.27], [11.44, 14.76, 8.28], [3.72, 14.96, 12.79], [11.96, 10.85, 11.84], [12.3, 2.84, 1.42], [2.19, 9.64, 9.78], [1.56, 6.59, 1.05]], "Te": [[8.0, 13.94, 11.83], [1.09, 13.02, 14.39], [12.9, 4.85, 12.38], [2.51, 0.6, 2.74], [3.75, 12.62, 2.54], [14.16, 9.8, 5.31], [8.91, 4.49, 1.45], [14.52, 8.92, 2.72], [5.09, 10.7, 5.98], [5.28, 1.32, 5.56], [0.68, 6.41, 3.4], [15.06, 1.93, 10.33], [11.31, 11.92, 14.03], [5.28, 6.73, 13.19], [7.79, 12.86, 4.7], [14.21, 1.45, 0.68], [10.17, 6.97, 8.65], [1.69, 10.55, 5.28], [0.86, 2.67, 6.03], [4.42, 7.42, 4.99], [0.22, 6.05, 12.46], [6.11, 2.09, 8.09], [14.43, 5.81, 8.72], [11.21, 7.72, 0.13], [10.46, 0.28, 14.83], [10.79, 7.04, 4.3], [3.95, 4.69, 4.67], [9.12, 3.29, 5.58], [12.61, 5.31, 5.49], [2.95, 14.23, 6.66], [0.8, 2.86, 2.43], [1.88, 13.73, 11.71], [12.25, 12.6, 7.27], [2.63, 1.34, 14.46], [7.23, 7.31, 5.01], [6.74, 2.09, 14.37], [7.23, 4.44, 7.25], [9.2, 6.5, 12.91], [7.73, 0.57, 2.54], [7.39, 10.27, 12.87], [10.55, 3.06, 14.68], [10.05, 10.77, 10.2], [9.14, 11.01, 6.28], [1.89, 2.69, 8.59], [0.73, 13.58, 8.17], [1.22, 4.63, 14.62], [4.36, 3.51, 14.13], [7.02, 5.86, 11.18], [5.94, 4.12, 2.82], [11.49, 9.41, 8.3]]}}, "density": {"method": "The volume that VASP's r²SCAN+rVV10 gave after the learned potential's quench.", "known_error": "It was about 4% under the measured density in 32 chalcogenide glasses and films.", "g_per_cm3": 4.33}, "thermal_conductivity": {"method": "Calculated by the harmonic theory of Allen and Feldman, in r²SCAN+rVV10 without spin, by our plane-wave PAW DFT code. That relaxed the cell's atoms again at its volume, to 0.003 eV/Å, and found its force constants by perturbation theory, at 300 eV and Γ. They were interpolated to 4×4×4 wavevectors. The long-ranged forces of the Born charges are left out in this cell, where the filled and empty levels at that k-point, which may be a defect's, lie within 0.5 eV, and the levels there are smeared by 0.05 eV. A mode's diffusivity sums its couplings to the others by the heat flux, and we gave that sum's delta function a Gaussian's standard deviation of 0.35 meV, which is four spacings of the lower half of the modes. The modes have Bose–Einstein statistics, and the structure is frozen at every temperature. Anharmonicity, the long free paths of sound waves, any electrons' heat and a film's interfaces are left out.", "known_error": "It usually reads low, and it failed its check on changes. For about 35 chalcogenide glasses and films at room temperature, it gave a median of about 0.75 of the measured value, and 0.6 to 1.15 for eight in ten. Most bulk selenides read about 0.7, as did Ge₂Sb₂Te₅, the best-measured film, while one laboratory's films and two Te-rich glasses mostly read high. It followed the changes among bulk Ge–Ga–Se glasses, but among like tellurides it did worse than assuming none. Other temperatures are unchecked, and many such glasses soften or crystallise below 600 K.", "at_300_k_w_per_m_k": 0.114, "along_x_y_and_z_at_300_k_w_per_m_k": [0.112, 0.118, 0.111], "by_temperature_w_per_m_k": {"100 K": 0.105, "150 K": 0.109, "200 K": 0.112, "250 K": 0.113, "300 K": 0.114, "400 K": 0.114, "500 K": 0.115, "600 K": 0.115}}, "run_times": ["r²SCAN+rVV10 relaxation, perturbation theory and Allen–Feldman sums in our DFT code (100 atoms): 2,359 s on 16 vCPUs (AMD EPYC)."]}